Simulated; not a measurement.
{"material": "amorphous Si₄₆N₃₄C₂₀ at 2.993 g/cm³", "nominal_atomic_percent": {"C": 20.0, "N": 34.0, "Si": 46.0}, "how_its_cells_were_made": "Learned potentials (NEPs) cooled 6 melts of about 100 atoms (starting temperature 4200 to 4600 K) at 9.2 to 40 K/ps, at the stated density. Of several coolings of each, the amorphous one of lowest energy was annealed by the learned potential PET-MAD. The amorphous ones were 1 from NEP89 and 4 from the NEP fitted to PBEsol. VASP, in r²SCAN+rVV10 without spin, then relaxed each glass's atoms at 0 K. Springs hindered gas molecules from forming while it was hot. The density is an input. So fast a quench leaves far more dangling bonds than a real film has, and the composition may really crystallise or unmix.", "remarks": ["Some of these results are doubtful; see the notes after them."], "cell": "Number 1 of 5. One cell's values scatter about the glass's.", "atoms_in_the_cell": {"C": 20, "N": 34, "Si": 46}, "structure": {"method": "A learned potential's quench, last relaxed in r²SCAN+rVV10 by our DFT code.", "cubic_cell_side_angstrom": 10.367, "positions_angstrom": {"C": [[9.68, 5.52, 7.93], [1.83, 7.48, 3.44], [9.83, 5.98, 1.51], [2.94, 9.95, 9.18], [3.77, 0.37, 3.61], [2.9, 9.06, 6.28], [1.23, 10.01, 4.46], [7.01, 4.72, 2.07], [4.29, 8.88, 1.79], [1.3, 9.55, 1.34], [4.49, 6.17, 2.77], [0.16, 10.35, 7.24], [2.65, 1.45, 6.55], [0.14, 7.56, 6.0], [9.28, 0.82, 2.77], [7.49, 3.24, 6.95], [6.68, 5.82, 7.76], [9.36, 8.68, 3.28], [9.4, 5.76, 4.26], [9.08, 10.07, 3.9]], "N": [[9.62, 3.57, 2.16], [7.09, 1.79, 1.04], [8.5, 4.03, 9.96], [4.05, 6.36, 6.14], [5.8, 4.0, 9.89], [0.51, 1.23, 10.06], [7.69, 8.22, 5.6], [8.7, 9.76, 0.58], [8.18, 1.1, 8.81], [2.47, 7.11, 0.55], [6.05, 5.04, 4.85], [4.62, 3.71, 6.9], [0.23, 2.72, 7.74], [9.73, 2.08, 5.09], [6.9, 7.86, 1.86], [3.76, 5.33, 8.92], [7.47, 0.74, 6.03], [2.02, 4.34, 7.24], [6.55, 10.28, 3.43], [6.09, 9.76, 10.0], [0.64, 8.0, 8.95], [1.01, 4.63, 9.93], [7.25, 2.59, 3.91], [4.62, 3.34, 3.02], [5.54, 8.56, 7.55], [1.99, 4.71, 3.28], [9.41, 7.11, 0.67], [3.1, 1.42, 1.26], [5.61, 6.78, 0.11], [5.38, 1.09, 7.91], [3.32, 4.41, 0.86], [3.34, 2.45, 9.13], [5.04, 8.15, 4.67], [8.56, 8.08, 8.23]], "Si": [[8.06, 2.3, 5.44], [10.11, 2.35, 3.32], [4.39, 8.1, 6.31], [10.11, 8.59, 7.51], [7.5, 0.43, 10.26], [1.62, 8.26, 5.19], [0.81, 8.95, 3.0], [3.23, 7.41, 2.17], [10.2, 0.35, 5.33], [7.51, 9.84, 4.85], [6.1, 6.28, 1.73], [2.47, 5.54, 10.26], [9.1, 7.53, 4.73], [7.05, 1.48, 7.54], [0.75, 5.97, 3.13], [6.19, 3.89, 3.52], [1.76, 3.11, 3.96], [10.25, 5.61, 6.02], [1.8, 8.56, 10.12], [5.71, 8.45, 0.69], [8.17, 4.56, 8.23], [0.63, 4.31, 8.27], [5.06, 9.44, 3.43], [7.44, 1.28, 2.7], [6.15, 4.45, 6.51], [1.37, 2.95, 6.31], [5.56, 5.67, 9.22], [4.12, 3.72, 9.91], [10.18, 0.27, 1.05], [3.57, 4.64, 2.53], [9.98, 1.3, 8.5], [3.52, 2.02, 2.91], [7.16, 7.71, 7.28], [2.1, 10.24, 7.48], [8.54, 8.32, 1.59], [9.96, 4.39, 0.61], [4.92, 6.38, 4.57], [2.81, 0.23, 5.13], [9.57, 7.03, 9.26], [3.01, 10.2, 1.92], [7.13, 3.52, 0.57], [3.52, 5.03, 7.17], [4.04, 2.17, 7.52], [4.99, 9.89, 8.63], [2.42, 1.27, 10.04], [8.75, 5.03, 2.7]]}}, "density": {"method": "It's an input.", "g_per_cm3": 2.99}, "pressure": {"method": "The static pressure at that density, in r²SCAN+rVV10 by our DFT code.", "known_error": "It was within 1.5 GPa of VASP's in 19 films. It depends on the quench, and isn't a prediction of a deposited film's stress.", "gpa": -3.7}, "thermal_conductivity": {"method": "Calculated by the harmonic theory of Allen and Feldman, in r²SCAN+rVV10 without spin, by our plane-wave PAW DFT code. That relaxed the cell's atoms again at its volume, to 0.003 eV/Å, and found its force constants by perturbation theory, at 500 eV and the k-point (¼, ¼, ¼). They were interpolated to 4×4×4 wavevectors, with the long-ranged forces of the Born charges. A mode's diffusivity sums its couplings to the others by the heat flux, and we gave that sum's delta function a Gaussian's standard deviation of 1.8 meV, which is four spacings of the lower half of the modes. The modes have Bose–Einstein statistics, and the structure is frozen at every temperature. Anharmonicity, the long free paths of sound waves, any electrons' heat and a film's interfaces are left out.", "known_error": "It failed its check, and can read far too low. For 17 films of silicon nitride, silicon and carbon at room temperature, it gave a median 0.7 of the measured value, and 0.4 to 1.0 for eight in ten. It told them apart no better than one constant does. Hydrogenated silicon came out at a third of the measured value, and a bulk diamond-like carbon at under a tenth. Three carbon films read 0.8 to 1.5 at room temperature, and 0.4 to 0.9 at 100 K.", "cautions": ["Some of these results are doubtful; see the notes after them."], "at_300_k_w_per_m_k": 1.49, "along_x_y_and_z_at_300_k_w_per_m_k": [1.36, 1.52, 1.6], "by_temperature_w_per_m_k": {"100 K": 0.542, "150 K": 0.893, "200 K": 1.16, "250 K": 1.35, "300 K": 1.49, "400 K": 1.68, "500 K": 1.79, "600 K": 1.85}, "notes_on_the_results": {"cautions": ["In this cell, halving or doubling the Gaussian changes the value at 300 K by 11%.", "In this cell, halving or doubling the Gaussian changes the value at 100 K by 25%."]}}, "dielectric_response": {"method": "Perturbation theory in r²SCAN+rVV10 by our DFT code, on a shifted 2×2×2 mesh, with the ions' part from the harmonic modes at Γ. One soft mode can dominate that part in a cell.", "known_error": "These weren't checked against measurements, and defect levels in a quenched cell's gap can inflate them. In 16 cells the electronic constant was a median 7% above that of a method in VASP, and the static one 11%.", "electronic_dielectric_constant": 5.71, "static_dielectric_constant": 10.2, "mean_born_charges_e": {"C": -2.29, "N": -2.75, "Si": 3.03}}, "notes_on_the_results": {"remarks": ["1 of the 6 melts ended with crystallites or stacked layers, and is left out."]}, "run_times": ["r²SCAN+rVV10 relaxation, perturbation theory with a field and Allen–Feldman sums in our DFT code (100 atoms): 504 s on 16 vCPUs (AMD EPYC)."]}